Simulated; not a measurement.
{"reaction": "Ti(NMe2)3(OCH2CF3) → Ti(NMe2)3 + OCH2CF3", "what": "Loss of OCH2CF3 from tris(dimethylamido)(2,2,2-trifluoroethoxo)titanium as a radical, in the gas", "ligands": {"NMe2": "dimethylamido", "OCH2CF3": "2,2,2-trifluoroethoxo"}, "about": "Each species is calculated as one uncharged molecule in vacuum, in its lowest form found, whatever its form in a real solid, liquid or vapour. Molecules are chosen to fill series, and some have never been made.", "series": ["Loss of OCH2CF3 from M(NMe2)3(OCH2CF3) as a radical, in the gas", "Loss of X from Ti(NMe2)3X as a radical, in the gas"], "method": {"program": "The DFT code, in Gaussian basis sets, with all electrons and scalar relativity (X2C).", "structures": "Shapes, conformers and spins were searched with the learned potential OrbMol-v2. The lowest few of each spin were then relaxed in PBE0-D3(BJ), which also gave the harmonic vibrations. That used x2c-TZVPPall on C and H, and the energies' basis on other atoms.", "energies": "Single points on those structures, each with a search for lower electronic states, in x2c-TZVPPall (quadruple zeta from K on) with added diffuse functions, and with no counterpoise correction. Open shells are unrestricted, and so is a singlet where that lowers it. Each species has the spin that is lowest in ωB97M-V, which is the main method. ωB97M(2) is a double hybrid. Its second-order term can fail badly for a partly filled d shell, above all in the first row.", "CCSD(T)": "On restricted Hartree–Fock orbitals, in x2c-TZVPPall, plus MP2's change on going to x2c-QZVPPall with added diffuse functions. Hf to Hg instead have cc-pwCVTZ-PP and cc-pwCVQZ-PP, with core potentials. The valence is correlated, with any shells just under it, and the rest is frozen. It isn't extrapolated to a complete basis.", "thermal_terms": "An ideal gas at 1 bar, of rigid rotors with PBE0-D3(BJ)'s unscaled harmonic vibrations. The entropy of modes under about 100 cm⁻¹ is damped by Grimme's formula. Only one conformer counts, so entropies and free energies of floppy molecules are rough. All the methods share these terms, and the spin–orbit shift.", "charges_and_bond_orders": "Intrinsic charges and spin populations come from the DFT code's own form of intrinsic atomic orbitals, and bond orders are Wiberg–Mayer indices in similar orbitals.", "spin_orbit_coupling": "Only degenerate radicals' first-order lowering is counted, from their PBE0 orbitals, or for a free atom from the DFT code's built-in PBE atom."}, "check_against_measurements": "This reaction counts as unchecked, as the check had too few cases like it. On 30 measured transition metals' bond enthalpies (nearly all to F, Cl or methyl, and none of them to Zr or Hf), ωB97M-V is off by a mean of 18 kJ/mol (4.8%), and passes the marks that were set beforehand.", "check_of_the_search": "Of 139 random reactions that were searched again, with 2.5 times the effort and other random starts, 0 of 263 species and 2 of 32 saddles came out over 4 kJ/mol lower. The largest fall in a barrier was 41 kJ/mol (13%). The reaction enthalpies moved by a mean of 0.1 kJ/mol (0.04%). That leaves out 1 whose repeat hadn't ended.", "doubts": ["Some of these results are doubtful; see the notes after them."], "products_less_reactants": {"enthalpy_at_298_K_kJ_per_mol": {"ωB97M-V": 441.8, "PBE0-D3(BJ)": 435.6, "r²SCAN-D4": 453.2, "ωB97M(2)": 468.1, "CCSD(T)": 478.2}, "agreement": "The 5 values agree on its sign. They span 43 kJ/mol, or 10% of ωB97M-V's.", "its_parts_kJ_per_mol": {"ωB97M-V electronic energy": 455.3, "spin–orbit shift": 0.0, "PBE0-D3(BJ) zero-point energy": -13.6, "heating to 298 K": 0.1}, "PBE0-D3(BJ)_entropy_at_298_K_J_per_mol_K": 190, "ωB97M-V_Gibbs_energy_at_1_bar_kJ_per_mol": {"298 K": 385, "500 K": 344, "700 K": 302}, "D3(BJ)_dispersion's_part_of_PBE0's_value_kJ_per_mol": 19.9}, "the_broken_bond_in_PBE0-D3(BJ)": {"ligand": "OCH2CF3", "distances_Å": {"Ti–O": 1.841}, "bond_order": 0.78, "relaxed_force_constant_N_per_m": 275, "ligand's_intrinsic_charge_e": -0.49, "ligand's_Bader_charge_e": -0.69, "electronic_energy_to_part_the_unrelaxed_fragments_kJ_per_mol": 487, "their_relaxation_afterwards_kJ_per_mol": {"the rest": -34, "the ligand": -4}}, "ceilings_on_the_rate": {"method": "A rough ceiling, as no path was searched: the equilibrium constant, times the rate at which the two products would rejoin if every collision of hard spheres 5 Å across did so, and at most kT/h. A barrier to rejoining, a change of spin or the need to line up makes the real rate lower, perhaps by powers of ten. It's the forward rate alone, in the high-pressure limit, so a small molecule at a reactor's pressure can be far slower, and a surface far faster. The rates aren't checked against measurements, and an error of 10 kJ/mol changes one 8-fold at 300 °C. The methods share their entropies, whose error can be tenfold too, and isn't in the spread.", "200 °C": {"log10_of_the_rate_per_s": {"ωB97M-V": -28.9, "PBE0-D3(BJ)": -28.2, "r²SCAN-D4": -30.1, "ωB97M(2)": -31.8, "CCSD(T)": -32.9}, "spread_across_methods_in_powers_of_ten": 4.7, "in_ωB97M-V": {"set_by": "the products' parting", "ΔH_kJ_per_mol": 440, "log10_of_the_prefactor_of_exp(−ΔH/RT)_per_s": 19.7}}, "300 °C": {"log10_of_the_rate_per_s": {"ωB97M-V": -20.3, "PBE0-D3(BJ)": -19.7, "r²SCAN-D4": -21.3, "ωB97M(2)": -22.7, "CCSD(T)": -23.6}, "spread_across_methods_in_powers_of_ten": 3.9, "in_ωB97M-V": {"set_by": "the products' parting", "ΔH_kJ_per_mol": 439, "log10_of_the_prefactor_of_exp(−ΔH/RT)_per_s": 19.7}}, "400 °C": {"log10_of_the_rate_per_s": {"ωB97M-V": -14.3, "PBE0-D3(BJ)": -13.8, "r²SCAN-D4": -15.2, "ωB97M(2)": -16.3, "CCSD(T)": -17.1}, "spread_across_methods_in_powers_of_ten": 3.3, "in_ωB97M-V": {"set_by": "the products' parting", "ΔH_kJ_per_mol": 438, "log10_of_the_prefactor_of_exp(−ΔH/RT)_per_s": 19.7}}}, "species": [{"species": "Ti(NMe2)3(OCH2CF3)", "name": "tris(dimethylamido)(2,2,2-trifluoroethoxo)titanium", "formula": "C8H20F3N3OTi", "spin": "singlet", "starts_relaxed": {"by the learned potential": 40, "by DFT, until clearly higher": 2}, "in_PBE0-D3(BJ)": {"bonds_to_the_centre": [{"ligand": "NMe2", "count": 3, "distances_Å": {"Ti–N": 1.883}, "bond_order": 1.01, "relaxed_force_constant_N_per_m": 323, "ligand's_intrinsic_charge_e": -0.28}, {"ligand": "OCH2CF3", "count": 1, "distances_Å": {"Ti–O": 1.841}, "bond_order": 0.78, "relaxed_force_constant_N_per_m": 275, "ligand's_intrinsic_charge_e": -0.49}], "angles_degrees": {"N–Ti–N": [107, 108], "N–Ti–O": [111, 112]}, "centre's_charge_e": {"intrinsic": 1.35, "Bader": 2.15}, "dipole_moment_D": 2.23, "highest_filled_level_eV": -6.16, "orbital_gap_eV": 5.59, "zero_point_energy_kJ_per_mol": 767.6, "entropy_at_298_K_J_per_mol_K": 650, "strongest_harmonic_infrared_bands_[cm⁻¹,km/mol]": [[992, 402], [1184, 397], [1235, 482], [2975, 608], [3011, 293]], "atoms_Å": "Ti 0.000 0.000 0.000; C 2.178 -1.544 -1.422; N 0.946 -0.805 -1.416; C 0.419 -0.574 -2.740; H 2.958 -1.024 -1.998; H 2.541 -1.687 -0.405; H 2.047 -2.535 -1.878; H -0.503 0.014 -2.697; H 0.184 -1.521 -3.247; H 1.129 -0.023 -3.370; C 0.852 -1.006 2.727; N 1.057 -0.217 1.544; C 2.257 0.583 1.598; H 0.785 -0.378 3.627; H 1.681 -1.710 2.886; H -0.070 -1.582 2.642; H 3.153 -0.044 1.710; H 2.383 1.165 0.679; H 2.240 1.289 2.440; C -2.596 -0.386 1.097; N -1.583 -0.991 0.268; C -1.992 -2.250 -0.293; H -2.258 0.580 1.484; H -2.843 -1.020 1.960; H -3.526 -0.209 0.538; H -1.204 -2.657 -0.926; H -2.903 -2.144 -0.900; H -2.212 -2.986 0.493; F 0.332 2.915 -2.817; C 0.877 3.307 -1.660; F 2.030 2.636 -1.522; F 1.181 4.607 -1.776; C -0.052 3.086 -0.482; O -0.385 1.770 -0.333; H -0.938 3.706 -0.666; H 0.463 3.492 0.399"}}, {"species": "Ti(NMe2)3", "name": "tris(dimethylamido)titanium", "formula": "C6H18N3Ti", "spin": "doublet", "⟨S²⟩_in_ωB97M-V": 0.754, "starts_relaxed": {"by the learned potential": 32, "by DFT, until clearly higher": 1}, "in_PBE0-D3(BJ)": {"bonds_to_the_centre": [{"ligand": "NMe2", "count": 3, "distances_Å": {"Ti–N": 1.912}, "bond_order": 0.94, "relaxed_force_constant_N_per_m": 294, "ligand's_intrinsic_charge_e": -0.37}], "angles_degrees": {"N–Ti–N": [120]}, "centre's_charge_e": {"intrinsic": 1.12, "Bader": 1.73}, "centre's_intrinsic_spin_population": 1.11, "dipole_moment_D": 0.0, "highest_filled_level_eV": -4.65, "orbital_gap_eV": 4.0, "zero_point_energy_kJ_per_mol": 640.9, "entropy_at_298_K_J_per_mol_K": 517, "strongest_harmonic_infrared_bands_[cm⁻¹,km/mol]": [[599, 210], [991, 456], [1292, 172], [2966, 762], [3002, 274]], "atoms_Å": "Ti 0.000 0.000 0.000; C 2.470 1.646 0.042; N 1.031 1.610 0.056; C 0.455 2.928 0.118; H 2.889 0.636 0.031; H 2.859 2.181 -0.837; H 2.869 2.151 0.934; H 0.750 3.463 1.033; H -0.637 2.882 0.096; H 0.770 3.545 -0.736; C -2.789 -0.985 0.243; N -1.807 -0.005 0.630; C -2.342 0.972 1.542; H -2.372 -1.697 -0.473; H -3.659 -0.514 -0.237; H -3.162 -1.555 1.107; H -2.731 0.500 2.455; H -1.574 1.685 1.849; H -3.170 1.542 1.092; C 1.922 -1.640 -1.560; N 0.781 -1.607 -0.683; C 0.298 -2.927 -0.370; H 1.687 -2.147 -2.507; H 2.773 -2.170 -1.108; H 2.254 -0.629 -1.811; H -0.545 -2.882 0.324; H -0.036 -3.466 -1.269; H 1.077 -3.539 0.106"}}, {"species": "OCH2CF3", "name": "2,2,2-trifluoroethoxyl radical", "formula": "C2H2F3O", "smiles": "[O]CC(F)(F)F", "spin": "doublet", "⟨S²⟩_in_ωB97M-V": 0.754}], "notes_on_the_results": {"doubts": ["ωB97M-V's reaction energy is 36 kJ/mol below CCSD(T)'s 492 (both electronic), so the main value is unsure."]}, "run_times": ["search over shapes, conformers and spins, with the learned potential OrbMol-v2, 3 runs (8 to 36 atoms): 25 to 570 s each on 4 vCPUs (AMD EPYC, Intel Xeon).", "PBE0-D3(BJ) relaxations and vibrations, in the DFT code, 2 runs (28 to 36 atoms): 239 to 932 s each on 16 vCPUs (AMD EPYC).", "single points in four functionals, with PBE0's charges and bond orders, in the DFT code, 2 runs (28 to 36 atoms): 211 to 364 s each on 16 vCPUs (AMD EPYC, Intel Xeon).", "PBE0-D3(BJ) relaxations and vibrations, in the DFT code (8 atoms): 200 s on 4 vCPUs (AMD EPYC).", "single points in four functionals, with PBE0's charges and bond orders, in the DFT code (8 atoms): 88 s on 4 vCPUs (AMD EPYC).", "CCSD(T) in a triple-zeta basis, and MP2 in a quadruple-zeta one, in the DFT code, 2 runs (28 to 36 atoms): 109 to 116 s each on one H200.", "CCSD(T) in a triple-zeta basis, and MP2 in a quadruple-zeta one, in the DFT code (8 atoms): 290 s on 8 vCPUs (AMD EPYC).", "PBE0-D3(BJ) single points of the two unrelaxed fragments, in the DFT code (28 atoms): 25 s on 16 vCPUs (AMD EPYC)."]}